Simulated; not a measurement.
{"conductor": "TiN (rock salt)", "space_group": "Fm-3m (225)", "shape": "a free-standing (110) film", "atoms_in_the_bare_cut's_repeat": "Ti3N3", "nominal_thickness_nm_at_r²SCAN's_lattice": 0.45, "series": ["The (110) films of TiN (rock salt)"], "about": "The ballistic conductance counts the channels that are open along the current, with the atoms at rest. It's the most that this perfect periodic structure could pass, with ideal contacts, and isn't a resistivity: a real line conducts far less once it's longer than a mean free path, and roughness can scatter its surface's states most.", "method": "Plane-wave PAW DFT in VASP, in r²SCAN, PBEsol and RPBE, at 450 eV, with the datasets N and Ti_pv, about 15 Å of vacuum and no dipole correction. The structure is r²SCAN's, and in PBEsol and RPBE it's scaled evenly to that method's own bulk volume, without being relaxed again. The self-consistent run, which gives the work function, has a Gaussian smearing of 0.06 eV, and k-points that span 60 Å or more. In its fixed potential we took the bands and their slopes at 486 k-points in r²SCAN, on a mesh that is 2 times as fine near the Fermi level. Our own script then continued each level linearly across its cell of that mesh, found the chemical potential at 300 K, and averaged the number of open channels over the electrons' energies. The bulk's values are calculated likewise, along the same direction. The nominal thickness is that of a layer that holds the conductor's atoms at the bulk's mean volume for an atom. The excess energy is at 0 K, over as much of the bulk crystal as its atoms make. 1 fΩ m² is 10⁻¹⁵ Ω m², and one quantum is 77.5 µS.", "structure_found_by": "It's a flat cut through the crystal. It keeps r²SCAN's bulk lattice along its plane, in the shortest repeat. PBEsol relaxed all its atoms, both as cut and from a shaken start with no symmetry. The shaken one ended no lower, to within 4 meV, so r²SCAN then relaxed the other. Longer repeats and other packings weren't searched, so it needn't be the lowest form, and a real film might reconstruct or break up. r²SCAN's relaxation has 0.1 eV of smearing, and k-points that span 40 Å or more. With those it also tried a start with parallel moments and one with mixed signs. No moment of 0.1 μB stayed that lowers the cell by 3 meV, so the final runs start with no spin.", "tests": "Our sums gave free electrons' exact conductance within 1% in one, two and three dimensions, but they can miscount at a node or a small gap, usually upwards, unless the mesh there is very fine. Several metals' bulk conductances are within about 1% of those that a second code, our DFT code, gave by another method, and CoSi's and CuAl2's within 3%. A finer mesh moved most tested bulks' by at most about 1%. In seven films, of Cu, Ru, Mo, NiAl, MoP, CoSi and NbAs, a cutoff of 600 eV, 5 Å more vacuum, denser k-points or a finer mesh for the bands moved r²SCAN's conductance by at most 1.1%, its excess energy by 0.4% and its work function by 0.03 eV (0.7%). ", "lab_check": "The conductance hasn't been checked against measurements. The work functions missed our check, on 24 clean faces of ten elements, in films of 1.5 nm or more, against Derry, Kern and Worth's recommended values (as arXiv:1902.07811 quotes them). On average r²SCAN's were 0.28 eV (5.9%) off, PBEsol's 0.20 eV (4.2%) and RPBE's 0.41 eV (8.7%), mostly too low, where our mark was 5%. Their changes between faces were 38 to 43% off, against a mark of 35%, though about 89% had the right sign.", "results": {"r²SCAN": {"ballistic_conductance_along": {"[1-10]": {"in_quanta_of_2e2_over_h_per_nm_of_width": 5.42, "per_area_of_the_cross_section_per_fOhm_m2": 0.934, "the_bulk's_per_fOhm_m2": 1.26, "over_the_bulk's": 0.744, "quanta_with_the_chemical_potential_shifted_by_eV": {"-0.2": 4.94, "-0.1": 5.21, "+0.1": 6.24, "+0.2": 6.97}, "conductivity_over_the_bulk's_if_all_states_had_one_lifetime": 0.469}, "[001]": {"in_quanta_of_2e2_over_h_per_nm_of_width": 4.9, "per_area_of_the_cross_section_per_fOhm_m2": 0.845, "the_bulk's_per_fOhm_m2": 1.13, "over_the_bulk's": 0.751, "quanta_with_the_chemical_potential_shifted_by_eV": {"-0.2": 4.33, "-0.1": 4.58, "+0.1": 4.98, "+0.2": 4.89}, "conductivity_over_the_bulk's_if_all_states_had_one_lifetime": 0.441}}, "density_of_states_at_the_chemical_potential_per_eV_and_atom_of_the_conductor": 0.512, "the_bulk's_density_of_states": 0.409, "work_function_eV": 3.09, "excess_energy_eV_per_atom": 0.822, "excess_energy_per_nominal_surface_J_m2": 3.11}, "PBEsol": {"lengths_scaled_by": 0.9933, "ballistic_conductance_along": {"[1-10]": {"in_quanta_of_2e2_over_h_per_nm_of_width": 5.49, "per_area_of_the_cross_section_per_fOhm_m2": 0.954, "the_bulk's_per_fOhm_m2": 1.27, "over_the_bulk's": 0.752, "quanta_with_the_chemical_potential_shifted_by_eV": {"-0.2": 5.02, "-0.1": 5.28, "+0.1": 6.3, "+0.2": 6.99}, "conductivity_over_the_bulk's_if_all_states_had_one_lifetime": 0.462}, "[001]": {"in_quanta_of_2e2_over_h_per_nm_of_width": 4.92, "per_area_of_the_cross_section_per_fOhm_m2": 0.854, "the_bulk's_per_fOhm_m2": 1.13, "over_the_bulk's": 0.754, "quanta_with_the_chemical_potential_shifted_by_eV": {"-0.2": 4.36, "-0.1": 4.63, "+0.1": 4.68, "+0.2": 4.44}, "conductivity_over_the_bulk's_if_all_states_had_one_lifetime": 0.415}}, "density_of_states_at_the_chemical_potential_per_eV_and_atom_of_the_conductor": 0.534, "the_bulk's_density_of_states": 0.404, "work_function_eV": 3.25, "excess_energy_eV_per_atom": 0.815, "excess_energy_per_nominal_surface_J_m2": 3.13}, "RPBE": {"lengths_scaled_by": 1.0095, "ballistic_conductance_along": {"[1-10]": {"in_quanta_of_2e2_over_h_per_nm_of_width": 5.39, "per_area_of_the_cross_section_per_fOhm_m2": 0.922, "the_bulk's_per_fOhm_m2": 1.23, "over_the_bulk's": 0.749, "quanta_with_the_chemical_potential_shifted_by_eV": {"-0.2": 4.86, "-0.1": 5.15, "+0.1": 6.28, "+0.2": 6.91}, "conductivity_over_the_bulk's_if_all_states_had_one_lifetime": 0.468}, "[001]": {"in_quanta_of_2e2_over_h_per_nm_of_width": 4.87, "per_area_of_the_cross_section_per_fOhm_m2": 0.832, "the_bulk's_per_fOhm_m2": 1.1, "over_the_bulk's": 0.758, "quanta_with_the_chemical_potential_shifted_by_eV": {"-0.2": 4.28, "-0.1": 4.55, "+0.1": 4.8, "+0.2": 4.66}, "conductivity_over_the_bulk's_if_all_states_had_one_lifetime": 0.438}}, "density_of_states_at_the_chemical_potential_per_eV_and_atom_of_the_conductor": 0.557, "the_bulk's_density_of_states": 0.44, "work_function_eV": 3.02, "excess_energy_eV_per_atom": 0.676, "excess_energy_per_nominal_surface_J_m2": 2.52}}, "agreement_on_the_conductance_per_area": {"[1-10]": {"range_across_methods_as_percent_of_their_mean": 3, "it_is": "below the bulk's in every method"}, "[001]": {"range_across_methods_as_percent_of_their_mean": 3, "it_is": "below the bulk's in every method"}}, "inside_the_film": {"about": "In r²SCAN. The shares of the conductance along [1-10] weigh each state by its projections on the atoms' spheres, which favour d orbitals.", "layers": 3, "spacings_of_the_top_layers_in_the_bulk_and_here_A": [[1.497, 1.406], [1.497, 1.406]], "percent_of_the_conductance_by_layer_from_the_top": [["TiN", 41.1], ["TiN", 17.7], ["TiN", 41.1]]}, "structure_in_r²SCAN": {"repeat_A": [[2.9943, 0.0, 0.0], [0.0, 4.2346, 0.0]], "currents'_directions": {"[1-10]": [1.0, 0.0, 0.0], "[001]": [0.0, 1.0, 0.0]}, "atoms_A": [["N", 0.0, 2.117, 7.528], ["Ti", 0.0, 0.0, 7.659], ["N", 1.497, 0.0, 9.0], ["Ti", 1.497, 2.117, 9.0], ["N", 0.0, 2.117, 10.472], ["Ti", 0.0, 0.0, 10.341]]}, "run_times": ["r²SCAN relaxation of a bulk crystal, in VASP, 2 runs (2 atoms): 19 to 41 s each on 16 vCPUs (AMD EPYC).", "r²SCAN bands of a bulk crystal, in VASP (2 atoms): 343 s on 16 vCPUs (Intel Xeon).", "PBEsol relaxation of a bulk crystal, in VASP, 2 runs (2 atoms): 12 to 13 s each on 16 vCPUs (AMD EPYC, Intel Xeon).", "PBEsol bands of a bulk crystal, in VASP (2 atoms): 87 s on 16 vCPUs (Intel Xeon).", "RPBE relaxation of a bulk crystal, in VASP, 2 runs (2 atoms): 11 to 15 s each on 16 vCPUs (AMD EPYC, Intel Xeon).", "RPBE bands of a bulk crystal, in VASP (2 atoms): 105 s on 16 vCPUs (Intel Xeon).", "PBEsol relaxation of a film, in VASP, 2 runs (6 atoms): 74 to 288 s each on 16 vCPUs (AMD EPYC).", "r²SCAN relaxation of a film, in VASP (6 atoms): 188 s on 16 vCPUs (Intel Xeon).", "r²SCAN single point of a film, in VASP, 2 runs (6 atoms): 235 to 428 s each on 16 vCPUs (AMD EPYC).", "r²SCAN bands of a film, in VASP (6 atoms): 765 s on 16 vCPUs (AMD EPYC).", "r²SCAN single point of a bulk crystal, in VASP (2 atoms): 114 s on 16 vCPUs (AMD EPYC).", "PBEsol bands of a film, in VASP (6 atoms): 445 s on 16 vCPUs (AMD EPYC).", "PBEsol single point of a bulk crystal, in VASP (2 atoms): 30 s on 16 vCPUs (AMD EPYC).", "RPBE bands of a film, in VASP (6 atoms): 379 s on 16 vCPUs (AMD EPYC).", "RPBE single point of a bulk crystal, in VASP (2 atoms): 55 s on 16 vCPUs (AMD EPYC)."]}